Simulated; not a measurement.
{"formula": "CaPtGeSi2", "space_group": "I4mm", "property": "orbital make-up of the electronic states", "method": {"name": "r²SCAN, with Löwdin's projections of the states", "program": "our DFT code", "known_error": "In our tests on 61 crystals, our DFT code and VASP agreed within 0.05 eV on a centre and 1 point on a share nine times in ten, but another choice of orbitals often changes a share by 10 to 60% of itself, and typically moves a centre by 0.1 eV, or by 0.3 for an early metal's d and 0.7 for a metal's p."}, "notes": ["Our DFT code projects the states on free atoms' orbitals, made orthogonal by Löwdin's method, and our own script averages over energy, so counts and shares are approximate.", "A shell's centre is the mean energy of the middle 80% of its filled states, over all its element's atoms, and its marks are the means around their 10% and 90% points. Its count includes its share of the bonds, so a formally empty shell has one too.", "Energies are from the Fermi level, and states are counted down to −12 eV, or −17 for Ge 4s, Ge 4p and Si 3p. A shell may have gaps between its marks, so its centre is a mean and needn't be a level. Weight in a distant band can pull a mark far out, and the centre too.", "Densities of states are of both spins, and are converged to about 5%, except beside narrow peaks and in dips. Those at the Fermi level are averaged over about 0.1 eV, so beside a steep edge they take in its tail.", "The rest of the states lies in shells that aren't named, such as most elements' outer s, or in no orbital, as between the atoms. Most metals' empty p shells aren't projected on, so their neighbours' counts and shares take in part of that weight.", "The empty d shell of Ca is projected on for the shares, and not for the counts.", "The d shell of Ca is wide enough to take in part of the neighbours' states, so its weight at the Fermi level can be too high.", "These states are calculated without spin–orbit coupling, which would split Pt 5d."], "structure": {"cell": {"a": 4.285, "c": 9.996}, "sites": [["Ca", "2a", 0, 0, 0], ["Pt", "2a", 0, 0, 0.3488], ["Ge", "2a", 0, 0, 0.5962], ["Si", "4b", 0, 0.5, 0.2416]], "relaxed_in": "r²SCAN", "starting_structure": "a calculated one from the Open Quantum Materials Database"}, "values": {"filled_shells": {"Pt 5d": {"electrons_per_atom": 9.0, "centre_eV": -4.84, "lower_mark_eV": -6.7, "upper_mark_eV": -2.6}, "Ge 4s": {"electrons_per_atom": 1.5, "centre_eV": -9.07, "lower_mark_eV": -12.1, "upper_mark_eV": -3.6}, "Ge 4p": {"electrons_per_atom": 3.1, "centre_eV": -3.85, "lower_mark_eV": -8.6, "upper_mark_eV": -0.9}, "Si 3p": {"electrons_per_atom": 2.8, "centre_eV": -4.26, "lower_mark_eV": -9.2, "upper_mark_eV": -1.0}}, "states_at_the_fermi_level_per_eV_per_atom": 0.27, "mean_states_per_eV_per_atom_in_ranges_from_the_fermi_level": {"−1.5 to 0 eV": 0.35, "−0.3 to 0 eV": 0.25, "0 to 0.3 eV": 0.27, "0 to 1.5 eV": 0.23}, "shares_at_the_fermi_level_percent": {"Si 3p": 37, "Ge 4p": 21, "Pt 5d": 13, "Ca 3d": 10, "Ge 4s": 1, "the rest": 18}, "states_at_the_fermi_level_per_eV_per_atom_of_its_element": {"Ca 3d": 0.14, "Pt 5d": 0.17, "Ge 4s": 0.015, "Ge 4p": 0.28, "Si 3p": 0.24}}, "ground_state": {"method": "r²SCAN", "program": "our DFT code", "energy_above_hull_meV_per_atom": 56, "magnetic_order": "none"}, "notes_on_the_results": {"notes": ["Within 1.5 eV of the Fermi level the density of states, per eV and atom and averaged over about 0.1 eV, is highest (0.46) at −1.00 eV. Within 1.5 eV of the Fermi level it is lowest (0.18) at +1.05 eV."]}, "run_times": {"this_property": ["Our DFT code, r²SCAN single point with density of states, 2 runs (5 atoms, 9×9×9 k-mesh, 17×17×17 k-mesh for the density of states): 29 to 33 s each on 4 vCPUs (AMD EPYC).", "Of these, the runs added for the analysis of the shells (methods run: r²SCAN) used 1.9 vCPU-minutes.", "Of these, the runs added for the analysis of the Fermi level (methods run: r²SCAN) used 2.2 vCPU-minutes.", "A calculation may also rest on runs that weren't added for it."]}}